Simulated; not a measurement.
{"formula": "NbS4", "space_group": "C2/c", "property": "point defect", "of": {"defect": "As on S's site", "site": ["S", "8f", 0.2474, 0.4407, 0.5558]}, "method": {"name": "HSE06 supercell at one k-point, with the atoms held where r²SCAN+rVV10 left them after a search in PBEsol, and corrected for its size", "program": "VASP 6.6.1, with our DFT code for the band gap and the permittivities, and pydefect 0.10.1 for the correction", "known_error": "Only two deep acceptors' levels were checked, which were 0.06 and 0.13 eV deeper than measured."}, "notes": ["Only the nearest neighbours are listed, so longer bonds may be left out."], "caution": "The crystal's structure or ground state is in some doubt; see the notes after the results.", "values": {"host_band_gap_eV": 1.61, "stable_charges": [0, -1], "transition_levels": [{"charges": "0/-1", "above_valence_band_eV": 0.77, "below_conduction_band_eV": 0.84}]}, "structure": {"cell": {"a": 13.261, "b": 10.491, "c": 7.012, "beta": 112.78}, "sites": [["Nb", "8f", 0.133, 0.2516, 0.3828], ["S", "8f", 0.0114, 0.1539, 0.019], ["S", "8f", 0.03, 0.3488, 0.0361], ["S", "8f", 0.2265, 0.3099, 0.7564], ["S", "8f", 0.2474, 0.4407, 0.5558]], "relaxed_in": "r²SCAN+rVV10", "starting_structure": "a guess, made by putting other elements into another crystal's structure, and relaxing or resizing it with learned potentials"}, "ground_state": {"method": "r²SCAN+rVV10", "program": "our DFT code", "energy_above_hull_meV_per_atom": 16, "magnetic_order": "none"}, "notes_on_the_results": {"notes": ["Charges from +1 to −1 were calculated, in a supercell of 60 atoms whose images lie 10.5 Å apart. There, at one mean-value k-point, away from Γ, VASP relaxed ten defect structures with PBEsol, and then, with r²SCAN+rVV10, the best at each charge that the defect held. A relaxation stops, often at its first step in the second functional, once it is predicted to gain under 4 meV more in the first or 8 meV in the second, and that gain is counted. One that runs out of steps may have up to 50 meV left. The size correction (after Kumagai and Oba) uses a static permittivity of 5.1 to 11.8 by axis. Of three sites it is on the one that is lowest at a charge of −1, by 0.12 and 0.16 eV in PBEsol. Its other charges were started only there, and on another site its levels may differ. Of the four sites that S has, only three were calculated.", "VASP then ran HSE06 on three of the defect's structures and on the perfect cell, with the atoms held. Those are the states that were stable in r²SCAN or might become so, and the hybrid hasn't tested any other charge. The valence-band top is the perfect cell's highest level, moved by r²SCAN's step from its k-point to the true top, and the gap of 1.6 eV is HSE06's by our DFT code.", "As the Fermi level rises through the gap, the defect's charge goes from 0 to −1. (0/−1) lies 0.77 eV above the valence-band top and 0.84 eV below the conduction-band bottom. No positive state was found to be stable in the gap (though the crossing (+1/0) lies only 0.16 eV inside the valence band).", "Counting from the valence-band top, the study from r²SCAN+rVV10's energies, in the same gap, has (0/−1) at 0.74 eV.", "At a charge of −1, it has 1 S at 2.25 Å and 2 Nb at 2.62 Å, where S had 1 S at 2.06 Å and 2 Nb at 2.50 Å. At a charge of 0, with one unpaired electron and 72% of the atoms' spin on two Nb, it has 1 S at 2.25 Å and 2 Nb at 2.63 Å, where S had 1 S at 2.06 Å and 2 Nb at 2.50 Å.", "The remaining notes are on the crystal's structure and ground state.", "Learned potentials relaxed some other structures of this formula and put them higher, and DFT didn't calculate them, so one may still be lower.", "At its size, the gap in r²SCAN+rVV10 is typically 20 to 40% too narrow, by our tests, and can be under half the real one."]}, "run_times": {"this_property": ["Our DFT code, r²SCAN single point (20 atoms, 24 k-points): 9 s on 4 vCPUs (AMD EPYC).", "Our DFT code, r²SCAN single point (20 atoms, 96 k-points): 10 s on 16 vCPUs (AMD EPYC).", "Our DFT code, r²SCAN single point with band energies, 2 runs (20 atoms, 24 k-points): 12 s (bands at 68 k-points) and 13 s (bands at 54 k-points) on 16 vCPUs (AMD EPYC).", "Our DFT code, r²SCAN single point with band energies, 2 runs (20 atoms): 16 s (24 k-points, bands at 15 k-points) and 16 s (45 k-points, bands at 4 k-points) on 4 vCPUs (AMD EPYC).", "Our DFT code, HSE06 single point with band energies (20 atoms, 36 k-points, bands at 5 k-points): 2.7 min on 32 vCPUs (AMD EPYC).", "Our DFT code, r²SCAN DFPT Γ-point phonons, permittivity and Born charges with their ground state (20 atoms, 60 k-points, further k-points of its own for the field's response): 2.2 min on 16 vCPUs (AMD EPYC).", "pydefect, finite-size charge corrections, 12 runs: 2 to 4 s each on 4 vCPUs, summing to 31 s.", "Its runs, timed or not, include those on the perfect crystal, and the semilocal search for the defect's structures."]}}